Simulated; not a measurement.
{"formula": "Rh3Pt2Ga3", "space_group": "Immm", "property": "optical response and colour of a metal", "method": {"name": "r²SCAN", "program": "dft", "known_error": "In our tests on 21 metals, its reflectance near 633 nm missed the measured one by 4 percentage points in the median, but by 19 to 28 in copper, TiN and AuAl₂, and in an earlier test by 38 in VN."}, "notes": ["The spectrum is that of independent particles, without local fields or spin–orbit coupling. The free electrons' damping isn't calculated, but taken as 0.1 eV. The transitions between bands are smeared by 0.1 eV, and their lifetimes, which would smooth peaks and dips, are left out.", "A reflectance is a flat surface's at normal incidence, and the colour is that of its mirror reflection in daylight. They and ε are means over polarisations. The film is free-standing and has that mean ε, and the sunlight is AM1.5G. The sphere is far smaller than the wavelength, and a value for a range is a mean over photon energy.", "The lowest plasmon is taken as the first energy at which ε₁ rises through zero with an ε₂ under 2, or under 5 if that zero is sharp. The strongest peak of energy loss can lie far higher. Over 8 eV ε₁ often grazes zero, so the plasmon can be many eV wide, and another zero could have counted. Its energy hasn't been tested against measurement."], "structure": {"cell": {"a": 2.998, "b": 4.326, "c": 17.452}, "sites": [["Rh", "2a", 0, 0, 0], ["Rh", "4j", 0.5, 0, 0.3824], ["Pt", "4i", 0, 0, 0.2348], ["Ga", "2c", 0.5, 0.5, 0], ["Ga", "4j", 0.5, 0, 0.1199]], "relaxed_in": "r²SCAN", "starting_structure": "a calculated one from the Alexandria database"}, "values": {"unscreened_plasma_energy_of_free_electrons_eV": 4.18, "least_unscreened_plasma_energy_over_polarisations_eV": 3.8, "polarisation_of_plasmon_and_onset": "along a", "lowest_plasmon_eV": 20.08, "interband_onset_eV": null, "reflectance_percent": {"450 nm": 51, "550 nm": 55, "633 nm": 59, "650 nm": 60}, "permittivity_at_633_nm": {"ε1": -5.1, "ε2": 21}, "interband_ε2": {"0.5 eV": 69, "0.75 eV": 43, "1 eV": 37, "1.25 eV": 33, "1.5 eV": 25, "2 eV": 20, "3 eV": 11, "5 eV": 6.0}, "plasmonic_quality_−ε1/ε2_at_633_nm": 0.24, "colour_CIELAB": {"L*": 79, "a*": 2, "b*": 5, "C*": 5}, "sunlight_absorbed_by_an_opaque_piece_percent": 40, "daylight_through_a_10_nm_film_percent": 25, "width_of_hyperbolic_range_eV": 0.0, "absorption_of_a_small_sphere_in_water_um2_per_um3": {"400 to 700 nm": 18, "700 to 1350 nm": 4.9}, "mean_interband_ε2_from_800_to_2500_nm": 39}, "ground_state": {"method": "r²SCAN", "program": "dft", "energy_above_hull_meV_per_atom": 40, "magnetic_order": "none"}, "notes_on_the_results": {"notes": ["The free electrons' plasma energy is 4.18 eV (4.4 along a, 4.3 along b and 3.8 along c). The plasmon is given for light polarised along a, where the crystal conducts best. That polarisation's ε₁ first rises through zero at 4.20 eV, but with an ε₂ of 6.9 that is too damped to count as a plasmon. The lowest zero that is sharp, or has little loss, is the plasmon at 20.08 eV.", "Up to 8 eV, the mean ε₂ of the transitions between bands has a local peak of 9.4 at 7.0 eV. For light polarised along a, the ε₂ of the transitions between bands is already over 1 at 0.3 eV, the lowest energy that is looked at, so no onset is given. A clear window, in which it stays under 1 just above the plasmon, is looked for only where the plasmon lies under 5 eV.", "At 633 nm, depending on the polarisation, it reflects 63% along a, 57% along b and 58% along c, a contrast of 6 points.", "Between 0.5 and 5 eV, a small sphere of it in water absorbs with its most prominent peak at 4.76 eV, where its cross-section for each volume is 56 μm² per μm³ and ε is −0.27 + 6.3i for the polarisation that absorbs most. The sphere's plasmon needs ε₁ near −3.5 and a small ε₂.", "From 2.91 eV to 4.84 eV, ε₁ is negative for one polarisation and positive for another, and that is the widest of several such stretches. But to count as hyperbolic it has to be larger in size than ε₂ in both, and no such range is 0.05 eV wide. Within that stretch it comes nearest at 3.24 eV, where ε is −2.2 + 9.4i along a, 1.3 + 11i along b and −0.82 + 11i along c."]}, "run_times": {"this_property": ["r²SCAN single point with independent-particle optics (8 atoms, 512 k-points, 126 bands, k·p interpolation between the k-points): 2.3 min on 4 vCPUs (AMD EPYC)."]}}